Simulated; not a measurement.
{"material": "amorphous Ge₂₆As₁₉Sn₅Te₅₀", "family": "selector and phase-change alloys", "design": {"base": "Te", "second": "Ge", "second_percent": 26, "third": "Sn", "third_percent": 5, "fourth": "As", "fourth_percent": 19}, "nominal_atomic_percent": {"As": 19.0, "Ge": 26.0, "Sn": 5.0, "Te": 50.0}, "method": "A learned potential (a NEP) cooled 6 melts of about 100 atoms (starting temperature 1200 K) at 0.7 K/ps, under 0.3 GPa, and another, PET-MAD, annealed them. r²SCAN+rVV10 then relaxed each glass's atoms and volume at 0 K. The melts were cooled under a load, which was chosen to bring six trial glasses near their measured densities. So fast a quench leaves more disorder than a real glass has, and the composition may really crystallise or unmix. The cells were relaxed in r²SCAN+rVV10 at one k-point, without spin, first by VASP and then more tightly by our DFT code, which moved a cell's atoms by up to 0.36 Å. The density, the neighbours, the spectrum and HSE06's levels are our DFT code's, of the cells as it left them. The moduli, the formation energy and any dielectric constant are VASP's, of the cells as VASP had left them. A cell counts as relaxed if no force is over 0.15 eV/Å. A learned potential proposes how the ions follow a strain or a field, and directions in which it slides are pinned. That can leave one cell's modulus a fifth too high. The moduli are Voigt's averages, an upper bound. Neighbours are counted within 0.4 Å of the sum of their covalent radii but not across four-membered rings, and their means are over the atoms. The mean bond length averages each kind of bond's median. The formation energy is from the elements' crystals and molecules, whose runs had their own cutoff and k-meshes, with no correction. The electrons' responses are plain r²SCAN's. The spectrum is our DFT code's, of independent electrons on a 2×2×2 mesh, with the empty bands raised by HSE06's shift. Tauc's line is fitted where α is 100,000 to 400,000 per cm. The index is at 1550 nm, from that spectrum alone. The index leaves out the defects' absorption, below the Tauc gap or under 0.25 eV in r²SCAN. A nearly gapless cell's index can be a fifth from the others'. The gap between a cell's HSE06 levels is left out where its gap at Γ in r²SCAN+rVV10 is under 0.25 eV, as such a cell may have a lower state with spin. In plain r²SCAN the mean gap of the cells whose HSE06 gaps are given is 0.50 eV at Γ, but 0.33 eV on the spectrum's mesh, so a gap at Γ can overstate a cell's band gap.", "check_against_measurements": {"summary": "Against measurements on chalcogenide films and glasses, this method's mean error, and its root-mean-square error in a change, were: density 3% low and 4% (32 cases, and 1 with no value); Young's modulus 14% low and 20% (32 cases); index 7% high and 11% (18 cases); dielectric constant κ 4% high and 24% (8 cases, and 2 with no value); Tauc gap 22% low and 29% (27 cases). Over amorphous materials of all sorts, they were 1% high and 2% for 50 bond lengths, and 1% high and 13% for 53 coordination numbers. Between like materials the Tauc gap did no better than predicting no change. There were too few cases to judge dielectric constant κ. No formation energy or thermal conductivity was compared. The check didn't have our DFT code's relaxation, spectra and levels, so the errors with those are untested.", "properties": {"density": {"bar": "met", "least_change_taken_as_resolved": "10%"}, "Young's modulus": {"bar": "missed, with an error in a change of 20%, against a bar of 13% and 44% for predicting no change", "least_change_taken_as_resolved": "22%"}, "refractive index": {"bar": "missed, with an error in a change of 11%, against a bar of 3.5% and 22% for predicting no change", "least_change_taken_as_resolved": "13%"}, "mean bond length": {"bar": "missed, with an error in a change of 2.7% among films, against a bar of 2% and 22% for predicting no change", "least_change_taken_as_resolved": "4%"}, "mean coordination number": {"bar": "missed, with an error in a change of 13% (15% among films), against a bar of 10% and 69% for predicting no change", "least_change_taken_as_resolved": "17%"}}, "failed": {"Tauc gap, between like materials": "an error in a change of 29%, against a bar of 9% and 24% for predicting no change"}}, "density_g_per_cm3": {"mean": 5.361, "standard_error": 0.038, "cells": 6}, "youngs_modulus_gpa": null, "refractive_index": {"mean": 4.34, "standard_error": 0.075, "cells": 6}, "tauc_gap_ev": {"mean": 0.547, "standard_error": 0.045, "cells": 6}, "mean_coordination": {"mean": 2.84, "standard_error": 0.023, "cells": 6}, "mean_bond_length_angstrom": {"mean": 2.653, "standard_error": 0.007, "cells": 6}, "formation_energy_ev_per_atom": {"mean": 0.048, "standard_error": 0.001, "cells": 6}, "reuss_lower_bound_on_youngs_modulus_gpa": null, "neighbours": {"As": {"As": {"number": 0.86, "median_distance_angstrom": 2.483}, "Ge": {"number": 0.965, "median_distance_angstrom": 2.48}, "Sn": {"number": 0.053, "median_distance_angstrom": 2.781}, "Te": {"number": 1.149, "median_distance_angstrom": 2.651}}, "Ge": {"As": {"number": 0.705, "median_distance_angstrom": 2.48}, "Ge": {"number": 0.308, "median_distance_angstrom": 2.511}, "Sn": {"number": 0.045, "median_distance_angstrom": 2.797}, "Te": {"number": 2.692, "median_distance_angstrom": 2.647}}, "Sn": {"As": {"number": 0.2, "median_distance_angstrom": 2.781}, "Ge": {"number": 0.233, "median_distance_angstrom": 2.797}, "Te": {"number": 2.6, "median_distance_angstrom": 2.999}}, "Te": {"As": {"number": 0.437, "median_distance_angstrom": 2.651}, "Ge": {"number": 1.4, "median_distance_angstrom": 2.647}, "Sn": {"number": 0.26, "median_distance_angstrom": 2.999}, "Te": {"number": 0.18, "median_distance_angstrom": 2.844}}}, "spectrum": {"note": "Near and below the gap it includes the defect states that so fast a quench leaves. There one cell's transition can dominate, and so coarse a mesh can exaggerate it. Points that those lowest transitions dominate are left out.", "photon_energy_ev": [1.0, 1.5, 2.0, 2.5, 3.0, 3.5], "epsilon_2": [6.384, 10.33, 12.94, 14.244, 14.262, 14.136]}, "each_cells_hse06_gap_between_levels_at_gamma_ev": [0.74, 0.448, 0.642, null, 1.042, 0.776], "hse06_shift_of_the_spectrum_ev": 0.288, "each_cells_refractive_index": [4.592, 4.337, 4.385, 4.444, 4.064, 4.258], "notes_on_the_results": {"why_null": "Values of youngs_modulus_gpa and reuss_lower_bound_on_youngs_modulus_gpa that aren't known to be sound are left out.", "remarks": ["Cell 2 gave no response to a field. As VASP had left it, its gap in r²SCAN is under 0.25 eV, which is too narrow for a finite field.", "Cell 3 gave no response to a field. As VASP had left it, its gap in r²SCAN is under 0.25 eV on the spectrum's finer mesh, which is too narrow for a finite field, and its response is left out.", "Cell 4 gave no response to a field. As VASP had left it, its gap in r²SCAN is under 0.25 eV, which is too narrow for a finite field.", "HSE06's highest filled and lowest empty levels at Γ may be a defect's.", "HSE06's shift is how much further apart it puts the six levels on each side of the gap, on average, than r²SCAN does.", "Tauc's line is fitted to the cells' mean r²SCAN spectrum of independent electrons, raised by HSE06's shift, where α is 100,000 to 400,000 cm⁻¹.", "The cells that have a spectrum have a mean density of 5.361 g/cm³.", "These cells' mean spectrum absorbs at the index's wavelength (α is about 40,000 cm⁻¹), so that figure is the real part."]}, "run_times": ["melt and quench on a learned NEP in LAMMPS, and an anneal on PET-MAD-S 1.6, 6 runs (96 to 104 atoms): 677 to 746 s each on 4 vCPUs (Intel Xeon).", "r²SCAN+rVV10 relaxation in our DFT code, 6 runs (96 to 104 atoms): 79 to 201 s each on 8 vCPUs (AMD EPYC, Intel Xeon).", "r²SCAN optical spectrum and HSE06 levels in our DFT code, 6 runs (96 to 104 atoms): 125 to 253 s each on 16 vCPUs (AMD EPYC, Intel Xeon)."]}